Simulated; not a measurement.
{"formula": "YScGe2", "space_group": "Pmc2_1", "property": "orbital make-up of the electronic states", "method": {"name": "r²SCAN, with Löwdin's projections of the states", "program": "our DFT code", "known_error": "In our tests on 61 crystals, our DFT code and VASP agreed within 0.05 eV on a centre and 1 point on a share nine times in ten, but another choice of orbitals often changes a share by 10 to 60% of itself, and typically moves a centre by 0.1 eV, or by 0.3 for an early metal's d and 0.7 for a metal's p."}, "notes": ["Our DFT code projects the states on free atoms' orbitals, made orthogonal by Löwdin's method, and our own script averages over energy, so counts and shares are approximate.", "A shell's centre is the mean energy of the middle 80% of its filled states, over all its element's atoms, and its marks are the means around their 10% and 90% points. Its count includes its share of the bonds, so a formally empty shell has one too.", "Energies are from the Fermi level, and states are counted down to −17 eV. A shell may have gaps between its marks, so its centre is a mean and needn't be a level. Weight in a distant band can pull a mark far out, and the centre too.", "Densities of states are of both spins, and are converged to about 5%, except beside narrow peaks and in dips. Those at the Fermi level are averaged over about 0.1 eV, so beside a steep edge they take in its tail.", "The rest of the states lies in shells that aren't named, such as most elements' outer s, or in no orbital, as between the atoms. Most metals' empty p shells aren't projected on, so their neighbours' counts and shares take in part of that weight.", "The d shells of Y and Sc are wide enough to take in part of the neighbours' states, so their weight in the filled states and at the Fermi level can be too high."], "values": {"filled_shells": {"Y 4d": {"electrons_per_atom": 2.3, "centre_eV": -2.36, "lower_mark_eV": -7.7, "upper_mark_eV": -0.4}, "Sc 3d": {"electrons_per_atom": 1.8, "centre_eV": -1.62, "lower_mark_eV": -5.6, "upper_mark_eV": -0.3}, "Ge 4s": {"electrons_per_atom": 1.3, "centre_eV": -8.94, "lower_mark_eV": -11.1, "upper_mark_eV": -5.6}, "Ge 4p": {"electrons_per_atom": 3.0, "centre_eV": -2.97, "lower_mark_eV": -6.4, "upper_mark_eV": -1.2}}, "states_at_the_fermi_level_per_eV_per_atom": 0.43, "mean_states_per_eV_per_atom_in_ranges_from_the_fermi_level": {"−1.5 to 0 eV": 0.45, "−0.3 to 0 eV": 0.42, "0 to 0.3 eV": 0.47, "0 to 1.5 eV": 0.49}, "shares_at_the_fermi_level_percent": {"Sc 3d": 43, "Y 4d": 33, "Ge 4p": 18, "Ge 4s": 1, "the rest": 5}, "states_at_the_fermi_level_per_eV_per_atom_of_its_element": {"Y 4d": 0.56, "Sc 3d": 0.73, "Ge 4s": 0.011, "Ge 4p": 0.16}}, "structure": {"cell": {"a": 3.851, "b": 5.616, "c": 7.753}, "sites": [["Y", "2a", 0, 0.1307, 0], ["Sc", "2b", 0.5, 0.3707, 0.3608], ["Ge", "2a", 0, 0.3976, 0.6369], ["Ge", "2b", 0.5, 0.1065, 0.7225]], "relaxed_in": "r²SCAN", "starting_structure": "a calculated one from the Alexandria database"}, "ground_state": {"method": "r²SCAN", "program": "our DFT code", "energy_above_hull_meV_per_atom": 40, "magnetic_order": "none"}, "notes_on_the_results": {"notes": ["Within 1.5 eV of the Fermi level the density of states, per eV and atom and averaged over about 0.1 eV, is highest (0.73) at −0.65 eV. It stays above half of that from −1.08 to +0.97 eV. Within 1.5 eV of the Fermi level it is lowest (0.24) at −1.25 eV.", "The remaining notes are on the crystal's structure and ground state.", "Another structure of this formula, one from Alexandria in space group Amm2, lies 7 meV per atom below the crystal."]}, "run_times": {"this_property": ["Our DFT code, r²SCAN single point with density of states (8 atoms, 315 k-points, 1,836-point k-mesh for the density of states): 22 s on 16 vCPUs (AMD EPYC)."]}}